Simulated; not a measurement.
{"material": "P6₃/mmc Tm(0001) on C2/m Ni₃Sn₄(20-1)", "family": "joints between two conductors", "design": {"substrate": "Ni3Sn4", "film": "Tm", "fit": 1}, "method": "One abrupt interface between two stoichiometric slabs in vacuum, at 0 K, with the film strained to the substrate. Indices are on the axes of each space group's standard setting. Each crystal was relaxed beforehand in r²SCAN+rVV10 in VASP. The learned potential PET-MAD ranked its faces and endings, and with D3 chose the arrangement, and but for magnetic metals and some other magnets set the film's thinning and inner displacements and each slab's far face, which DFT holds as they are. r²SCAN+rVV10 in our DFT code (PAW, 480 eV, dipole correction) relaxed up to 6 Å on each side of the interface, and the same atoms of each slab alone, for up to three pairs of endings. The values are those of the pair with the highest work of separation less the cost of its two cuts, which is the potential's less what the bare slabs gain in DFT.", "check_against_measurements": {"summary": "The works were compared with published values for 30 pairs. The 6 pairs of solid elements, whose values rest on estimated surface energies, were 0.27 J/m² off (root mean square), but the 24 of a metal on a carbide, nitride or boride, mostly measured as liquid drops and then raised by 28% (the median by which the solid metals' calculated surface energies exceed their liquids' measured surface tensions), were 1.3 J/m² too high on average, and their differences hardly beat predicting none (1.15 against 1.26 J/m²). The work functions of 41 faces, nearly all of elements, were 0.31 eV off, and 0.11 eV too low on average. Works between other compounds, and the distance, are unchecked. About a fifth of the library was added after this comparison: most of its magnets, ordered alloys and semimetals, every crystal of over 24 atoms, and those with Pr, Nd or a noble gas.", "properties": {"work of separation": {"bar": "missed, with an error in a change of 1.18 J/m², against a bar of 0.45 and 1.44 for predicting no change", "least_change_taken_as_resolved": "1.45 J/m²"}, "contact potential": {"bar": "missed, with an error in a change of 0.41 eV, against a bar of 0.30 and 0.82 for predicting no change", "least_change_taken_as_resolved": "0.45 eV"}}}, "known_limit": "Where our DFT code holds a lanthanide's 4f shell in the core, it uses pslibrary's PAW files with an added f projector. That projector was set by agreement with VASP, so a repeat in VASP isn't wholly independent.", "warnings": ["The 4f electrons of Tm are held in the core, as for a trivalent atom, by pslibrary's PAW files with an added f projector that was set by agreement with VASP.", "Nothing tests how far the two crystals would react in time, or whether this interface could be grown. Other faces, endings or oxygen contents can give very different values."], "substrate": {"formula": "Ni3Sn4", "space_group": "C2/m", "lattice_lengths_A": [12.135, 4.041, 5.201], "face": "(20-1)", "cells_in_the_ending": 1, "outer_planes_before_relaxing": "Sn, Ni at 0.3 Å, Ni at 0.7 Å, Ni at 1.2 Å", "on_the_relaxed_bare_face": "each element's outermost atom lies at a depth of 0.0 Å for Sn and 0.5 Å for Ni", "bare_work_function_eV": 4.46}, "film": {"formula": "Tm", "space_group": "P6_3/mmc", "lattice_lengths_A": [3.548, 3.548, 5.491], "face": "(0001)", "cells_in_the_ending": 1, "outer_planes_before_relaxing": "Tm, Tm at 2.7 Å", "note": "The lattice lengths are the unstrained crystal's, and the bare levels the strained film's.", "bare_work_function_eV": 3.53}, "fit": "8 cells of Tm(0001) on 3 of Ni₃Sn₄(20-1), with [14-50] along [132], in 83.4 Å² and 103 atoms; the film is strained by −1.4% and −3.0% in the plane and +2.0% along its normal", "values": {"work_of_separation_J_per_m2": 3.1, "shortest_distance_across_A": 2.55, "contact_potential_eV": -0.92}, "standard_errors": {}, "definitions": {"work_of_separation_J_per_m2": "The energy to part the interface into two relaxed slabs, with the film still strained.", "shortest_distance_across_A": "The shortest distance between an atom of the substrate and one of the film.", "contact_potential_eV": "The film's work function less the substrate's, on the bare faces that join."}, "search": ["the learned potential PET-MAD, with D3's dispersion, relaxed 30 placings of 3 pairs of endings, and has a work of separation of 2.90 J/m² for this one", "Ni₃Sn₄ ends, before relaxing and in one cell of its face, in Sn, Ni at 0.3 Å, Ni at 0.7 Å, Ni at 1.2 Å", "Tm ends, before relaxing and in one cell of its face, in Tm, Tm at 2.7 Å", "the potential has no spin, and was given Y in place of Tm"], "other_endings": ["in the same DFT with Ni₃Sn₄ ending in Sn₂, Sn at 1.6 Å, Ni at 1.9 Å, Ni at 2.4 Å, which ranks 0.55 J/m² behind: contact potential −1.20 eV and work of separation 2.56 J/m², with a bare work function of 4.73 eV for Ni₃Sn₄ and Tm–Sn nearest across (its joined cell's furthest atom, of Tm, moved 0.50 Å)"], "bonding": "shortest distance across 2.55 Å (Tm–Ni, the film's atom first); contacts within 1.17 times their covalent radii and 0.7 Å of both atoms' shortest: Tm–Ni 16.8 per nm² at 2.55–3.32 Å, Tm–Sn 12.0 per nm² at 2.87–3.53 Å", "structure": {"cell_A": [[6.061, 6.879, 0.0], [-6.061, 6.879, 0.0], [0.0, 0.0, 40.32]], "symbols": "Sn Sn Sn Ni Ni Ni Sn Sn Sn Sn Ni Ni Ni Sn Sn Sn Sn Ni Ni Ni Sn Sn Sn Sn Ni Ni Ni Sn Sn Sn Sn Ni Ni Ni Sn Sn Sn Sn Ni Ni Ni Sn Sn Sn Sn Ni Ni Ni Sn Sn Sn Sn Ni Ni Ni Sn Sn Sn Sn Ni Ni Ni Sn Tm Tm Tm Tm Tm Tm Tm Tm Tm Tm Tm Tm Tm Tm Tm Tm Tm Tm Tm Tm Tm Tm Tm Tm Tm Tm Tm Tm Tm Tm Tm Tm Tm Tm Tm Tm Tm Tm Tm Tm", "substrate_atoms": 63, "positions_from_the_learned_potential_A": [[-0.0, 9.24, 7.35], [-4.04, 4.74, 7.57], [-0.0, 13.69, 8.92], [0.0, 11.04, 9.33], [0.0, 8.27, 9.69], [-4.04, 5.6, 10.18], [2.02, 9.77, 10.31], [0.0, 11.95, 11.78], [-0.0, 7.4, 12.04], [2.02, 9.58, 13.35], [-0.0, 13.73, 13.68], [0.0, 11.03, 14.1], [-0.01, 8.28, 14.5], [-4.04, 5.61, 14.75], [2.02, 7.77, 16.13], [-0.05, 10.1, 16.39], [-4.04, 5.46, 17.6], [2.02, 9.6, 17.95], [-2.02, 6.8, 18.59], [0.16, 11.08, 18.82], [0.02, 8.42, 19.07], [2.02, 2.36, 7.35], [4.04, 4.74, 7.57], [2.02, 6.81, 8.92], [2.02, 4.16, 9.33], [-4.04, 8.27, 9.69], [4.04, 5.6, 10.18], [-2.02, 9.77, 10.31], [2.02, 5.07, 11.78], [-4.04, 7.4, 12.04], [-2.02, 9.58, 13.35], [2.02, 6.85, 13.68], [2.02, 4.15, 14.1], [-4.04, 8.31, 14.52], [4.04, 5.59, 14.92], [-2.03, 7.74, 16.18], [2.02, 3.23, 16.46], [4.0, 5.33, 18.09], [-2.04, 9.55, 18.04], [0.0, 13.69, 18.6], [2.02, 4.0, 19.2], [-4.03, 8.3, 19.27], [-2.02, 2.36, 7.35], [-0.0, 4.74, 7.57], [-2.02, 6.81, 8.92], [-2.02, 4.16, 9.33], [4.04, 8.27, 9.69], [0.0, 5.6, 10.18], [0.0, 2.89, 10.31], [-2.02, 5.07, 11.78], [4.04, 7.4, 12.04], [-0.0, 2.7, 13.35], [-2.02, 6.85, 13.68], [-2.02, 4.15, 14.1], [4.05, 8.29, 14.5], [0.0, 5.59, 14.92], [0.01, 0.86, 16.18], [-1.97, 3.22, 16.39], [0.04, 5.32, 18.09], [0.02, 2.67, 18.05], [2.02, 6.93, 18.5], [-2.19, 4.2, 18.82], [4.02, 8.44, 19.11], [-1.13, 3.97, 32.97], [0.87, 3.99, 30.13], [-1.14, 3.98, 27.18], [0.76, 4.12, 24.41], [-0.79, 3.85, 21.02], [1.9, 2.25, 32.97], [-2.16, 9.15, 30.13], [1.89, 2.26, 27.18], [-2.03, 9.13, 24.42], [2.0, 2.59, 21.99], [1.9, 9.13, 32.97], [3.9, 9.15, 30.13], [1.89, 9.14, 27.18], [3.98, 9.1, 24.13], [1.98, 9.24, 21.21], [4.94, 7.41, 32.97], [-5.19, 7.43, 30.13], [4.92, 7.42, 27.18], [-5.12, 7.41, 24.4], [5.38, 7.17, 21.45], [-4.16, 5.69, 32.97], [-2.16, 5.71, 30.13], [-4.17, 5.7, 27.18], [-2.25, 5.61, 24.17], [-4.03, 5.51, 20.69], [1.9, 5.69, 32.97], [3.9, 5.71, 30.13], [1.89, 5.7, 27.18], [3.83, 5.62, 24.14], [1.98, 5.96, 21.07], [-1.13, 10.85, 32.97], [0.87, 10.86, 30.13], [-1.14, 10.86, 27.18], [0.82, 10.95, 24.06], [-1.3, 10.65, 20.95], [-1.13, 7.41, 32.97], [0.87, 7.43, 30.13], [-1.14, 7.42, 27.18], [0.88, 7.46, 24.17], [-1.41, 7.3, 21.45]], "relaxed_positions_A": [[-0.0, 9.24, 7.35], [-4.04, 4.74, 7.57], [-0.0, 13.69, 8.92], [0.0, 11.04, 9.33], [0.0, 8.27, 9.69], [-4.04, 5.6, 10.18], [2.02, 9.77, 10.31], [0.0, 11.95, 11.78], [-0.0, 7.4, 12.04], [2.02, 9.58, 13.35], [0.0, 13.73, 13.68], [0.0, 11.03, 14.1], [-0.0, 8.29, 14.5], [-4.04, 5.61, 14.76], [2.03, 7.79, 16.16], [-0.06, 10.12, 16.41], [-4.06, 5.47, 17.58], [2.01, 9.64, 17.97], [-2.01, 6.79, 18.6], [0.16, 11.13, 18.87], [0.04, 8.43, 19.08], [2.02, 2.36, 7.35], [4.04, 4.74, 7.57], [2.02, 6.81, 8.92], [2.02, 4.16, 9.33], [-4.04, 8.27, 9.69], [4.04, 5.6, 10.18], [-2.02, 9.77, 10.31], [2.02, 5.07, 11.78], [-4.04, 7.4, 12.04], [-2.02, 9.58, 13.35], [2.02, 6.85, 13.68], [2.02, 4.15, 14.1], [-4.04, 8.33, 14.5], [4.04, 5.6, 14.97], [-2.03, 7.77, 16.19], [2.01, 3.23, 16.47], [3.97, 5.32, 18.19], [-2.05, 9.55, 18.09], [-0.02, 13.7, 18.62], [1.99, 3.96, 19.26], [-4.03, 8.25, 19.23], [-2.02, 2.36, 7.35], [-0.0, 4.74, 7.57], [-2.02, 6.81, 8.92], [-2.02, 4.16, 9.33], [4.04, 8.27, 9.69], [0.0, 5.6, 10.18], [0.0, 2.89, 10.31], [-2.02, 5.07, 11.78], [4.04, 7.4, 12.04], [0.0, 2.7, 13.35], [-2.02, 6.85, 13.68], [-2.02, 4.15, 14.1], [4.04, 8.29, 14.49], [-0.0, 5.6, 14.97], [0.0, 0.89, 16.19], [-1.97, 3.23, 16.41], [0.06, 5.32, 18.15], [0.01, 2.65, 18.11], [2.03, 6.93, 18.57], [-2.2, 4.25, 18.86], [3.97, 8.49, 19.14], [-1.07, 3.93, 32.61], [0.93, 3.94, 29.77], [-1.08, 3.94, 26.82], [0.8, 4.08, 24.2], [-0.86, 3.83, 20.99], [1.96, 2.21, 32.61], [-2.1, 9.1, 29.77], [1.95, 2.22, 26.82], [-2.04, 9.12, 24.18], [1.99, 2.52, 21.86], [1.96, 9.08, 32.61], [3.96, 9.1, 29.77], [1.95, 9.1, 26.82], [4.02, 9.04, 23.96], [1.96, 9.2, 21.26], [4.99, 7.36, 32.61], [-5.13, 7.38, 29.77], [4.98, 7.38, 26.82], [-5.08, 7.38, 24.17], [5.35, 7.12, 21.34], [-4.1, 5.65, 32.61], [-2.1, 5.66, 29.77], [-4.11, 5.66, 26.82], [-2.22, 5.56, 24.0], [-4.03, 5.49, 20.64], [1.96, 5.65, 32.61], [3.96, 5.66, 29.77], [1.95, 5.66, 26.82], [3.86, 5.59, 23.97], [1.99, 5.86, 21.09], [-1.07, 10.8, 32.61], [0.93, 10.82, 29.77], [-1.08, 10.82, 26.82], [0.85, 10.93, 23.94], [-1.24, 10.62, 20.98], [-1.07, 7.36, 32.61], [0.93, 7.38, 29.77], [-1.08, 7.38, 26.82], [0.9, 7.43, 24.05], [-1.4, 7.29, 21.37]], "largest_force_eV_per_A": 0.057}, "run_times": ["structure search with the learned potential PET-MAD and D3 (103 atoms): 211 s on 16 vCPUs (AMD EPYC).", "r²SCAN+rVV10 relaxation of a slab in our DFT code, 5 runs (40 to 103 atoms): 36 to 366 s each on 16 vCPUs (AMD EPYC, Intel Xeon).", "r²SCAN+rVV10 single point of a slab in our DFT code, 5 runs (40 to 103 atoms): 37 to 295 s each on 16 vCPUs (AMD EPYC, Intel Xeon)."]}